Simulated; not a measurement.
{"formula": "Ba2Pt5Cu5", "space_group": "Pmmm", "property": "electric field gradients and quadrupole couplings", "method": {"name": "r²SCAN", "program": "dft", "known_error": "These runs use's own PAW data, which differ from the ground state's."}, "notes": ["The gradients are for atoms at rest. Vzz is the tensor's principal value of largest size. A coupling is the size of eQVzz/h, for the isotope's tabulated quadrupole moment Q (Stone, IAEA, INDC(NDS)-0833, 2021). A site's number counts its element's sites in the structure's order.", "Spin–orbit coupling is left out, which can move the gradients at and beside Pt. In our tests it moved some heavy elements' by next to nothing, and Bi's in Bi₂Se₃ by over half."], "caution": "Some of these results are doubtful; see the notes after them.", "structure": {"cell": {"a": 4.085, "b": 5.563, "c": 9.355}, "sites": [["Ba", "1a", 0, 0, 0], ["Ba", "1g", 0, 0.5, 0.5], ["Pt", "1d", 0.5, 0, 0.5], ["Pt", "4v", 0.5, 0.2524, 0.2437], ["Cu", "1f", 0.5, 0.5, 0], ["Cu", "2q", 0, 0, 0.3315], ["Cu", "2r", 0, 0.5, 0.1598]], "relaxed_in": "r²SCAN", "starting_structure": "a calculated one from the Alexandria database"}, "values": {"sites": {"Ba1": {"Vzz_1e21_V_per_m2": -5.72, "asymmetry": 0.95, "isotope": "137Ba", "quadrupole_coupling_size_MHz": 32.6, "highest_NQR_line_MHz": 18.6}, "Ba2": {"Vzz_1e21_V_per_m2": 6.7, "asymmetry": 0.02, "isotope": "137Ba", "quadrupole_coupling_size_MHz": 38.2, "highest_NQR_line_MHz": 19.1}, "Pt1": {"Vzz_1e21_V_per_m2": -25.8, "asymmetry": 0.62, "Vzz_axis": "along c"}, "Pt2": {"Vzz_1e21_V_per_m2": -29.7, "asymmetry": 0.55, "Vzz_axis": "at 52° to its shortest bond (to Cu)"}, "Cu1": {"Vzz_1e21_V_per_m2": -6.0, "asymmetry": 0.25, "isotope": "63Cu", "quadrupole_coupling_size_MHz": 31.9, "highest_NQR_line_MHz": 16.1}, "Cu2": {"Vzz_1e21_V_per_m2": -6.05, "asymmetry": 0.03, "isotope": "63Cu", "quadrupole_coupling_size_MHz": 32.2, "highest_NQR_line_MHz": 16.1}, "Cu3": {"Vzz_1e21_V_per_m2": -6.54, "asymmetry": 0.41, "isotope": "63Cu", "quadrupole_coupling_size_MHz": 34.8, "highest_NQR_line_MHz": 17.9}}}, "ground_state": {"method": "r²SCAN", "program": "dft", "energy_above_hull_meV_per_atom": 0, "magnetic_order": "none"}, "notes_on_the_results": {"notes": ["By Löwdin's projections in the DFT code, Pt1's d orbitals hold 9.14 electrons, and dxy + dx²−y² − (dxz + dyz)/2 − dz² is +0.17, with z along the axis of Vzz; Pt2's d orbitals hold 9.16 electrons, and dxy + dx²−y² − (dxz + dyz)/2 − dz² is +0.15, with z along the axis of Vzz. These counts move charge from anions to cations, so they compare only between sites with like neighbours, and to about 0.03 electron. A positive imbalance makes Vzz more positive, but uneven p orbitals, which aren't counted, often outweigh it.", "The gradient at Pt1 and Pt2 is what is left of large parts that cancel.", "At Ba1, Ba2, Cu1, Cu2 and Cu3, a coarser mesh of k-points may change the gradient by up to a quarter, or by 0.04 × 10²¹ V/m² where it is small.", "We haven't compared a gradient at Pt1 and Pt2 with measurement, so the known error doesn't cover it.", "Where the asymmetry is near 1, Vzz's sign and axis say little."]}, "run_times": {"this_property": ["r²SCAN single point with electric field gradients (12 atoms, 880 k-points): 65 s on 4 vCPUs (Intel Xeon).", "r²SCAN single point with electric field gradients on a coarser k-mesh as a check (12 atoms, 420 k-points): 31 s on 4 vCPUs (Intel Xeon).", "r²SCAN single point (12 atoms, 420 k-points): 23 s on 16 vCPUs (AMD EPYC).", "Together these used 13 vCPU-minutes."]}}